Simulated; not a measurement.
{"formula": "La2MgCo2", "space_group": "Cmmm", "property": "magnetic ground state among collinear orders", "method": {"name": "r²SCAN", "program": "dft", "known_error": "On metals of V to Ni other than oxides and halides in our tests, it told rightly whether a magnet has a net moment or is an antiferromagnet in 82 of 96, made strong magnets' net moments 14% too large on average, and gave moments to 13 of 22 that have no magnetic order. Its competing phases and elements may have used any of our builds. Put on one zero, their energies agreed within 0.13 meV per atom in nine of ten, but about one magnetic run in fifty ended in another state."}, "notes": ["The moments are spins alone, and a site's is that within a sphere whose radius is about 0.4 of its atom's shortest bond.", "r²SCAN puts the magnetic metals Cr, Fe and Co too low in energy beside many of their compounds, so one that has been made can seem unstable, most of all where that element is among its competing phases.", "Plain r²SCAN's moments in the antiferromagnetic metals that we tested were about right where the measured ones are large, but 1 to 2 μB too high where those are about 2 μB or less. Plain r²SCAN also gives moments, small or large, to many metals that have no magnetic order."], "caution": "Some of these results are doubtful; see the notes after them.", "structure": {"cell": {"a": 3.988, "b": 14.844, "c": 4.173}, "sites": [["La", "4i", 0, 0.1384, 0], ["Mg", "2c", 0.5, 0, 0.5], ["Co", "4j", 0, 0.2852, 0.5]], "relaxed_in": "r²SCAN", "starting_structure": "a calculated one from the Alexandria database"}, "values": {"magnetic_order": "antiferromagnetic", "kind_of_order_is_decided_in_this_method": true, "net_moment_μB_per_formula_unit": 0.0, "site_moments_μB": {"Mg": [0.08, -0.08], "Co": [1.6, -1.6]}, "list_of_orders": [{"order": "the ground state's order (spins opposed in none of the Co–Co pairs at 2.26 Å, all at 4.20 Å and none at 6.24 Å)", "energy_meV_per_magnetic_atom": -23}, {"order": "spins opposed in none of the Co–Co pairs at 2.26 Å, half at 4.20 Å and none at 6.24 Å", "energy_meV_per_magnetic_atom": -8.3}, {"order": "parallel spins", "energy_meV_per_magnetic_atom": 0}, {"order": "spins opposed in none of the Co–Co pairs at 2.26 Å, all at 4.20 Å and all at 6.24 Å", "energy_meV_per_magnetic_atom": 25}, {"order": "spins opposed in all of the Co–Co pairs at 2.26 Å, all at 4.20 Å and none at 6.24 Å (0.6 μB on Co)", "energy_meV_per_magnetic_atom": 257}]}, "ground_state": {"method": "r²SCAN", "program": "dft", "energy_above_hull_meV_per_atom": 55}, "notes_on_the_results": {"notes": ["By their coarse meshes of k-points, the list's energies can be several meV off.", "Spins are parallel out to 3.99 Å, and opposed in all of the Co–Co pairs at 4.17 Å and in all at 4.74 Å. The spins form alternating (001) layers, 4.2 Å apart.", "This is the lowest state found from 14 collinear starts. The list's distances and energies, per Co, are from rougher runs with fewer k-points, on the structure relaxed from parallel spins. With the two compared states relaxed and with the full k-points, this state lies 27 meV per Co below parallel spins. The list leaves out further states, from +39 up."]}}